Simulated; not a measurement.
{"formula": "Y3Fe5O12", "space_group": "Ia-3d", "property": "the electronic and static permittivities, Born charges and optical vibrations at Γ", "method": {"name": "the dielectric response, starting from the crystal as relaxed in r²SCAN+D3", "program": "our DFT code", "run_in": "r²SCAN+D3, with HSE06's ε∞", "as_run": ["Our DFT code calculated the vibrations at Γ and the Born charges in r²SCAN+D3, from the forces and the Berry phases with atoms moved, for the relaxed crystal, in its magnetic order. Perturbation theory here doesn't take that functional with spin, so the electronic permittivity is HSE06's, on the same structure. In our tests HSE06's electronic permittivity was 5% below the measured one in MnO, and 7 to 25% below PBEsol+U's in four oxides."], "by_quantity": ["birefringence: HSE06, on the structure from r²SCAN+D3, of the electrons alone, at long wavelengths; in size", "electronic permittivity: HSE06, on the structure from r²SCAN+D3", "refractive index: HSE06, on the structure from r²SCAN+D3, of the electrons alone, at long wavelengths"], "in_general": "Perturbation theory gives the electronic permittivity and, except in most magnets, the Born charges. Where it can't take the ground state's functional, another stands in. Harmonic vibrations give the ions' part. Against measurements, r²SCAN's electronic permittivity was typically 5% off (HSE06's 2%), at worst 31% high or 66% low, and the top frequency 3%. Across 120 crystals, r²SCAN's static permittivity was typically 4% off below 20, and 21% above. Our DFT code gives the electrons' response and force constants. A repeat uses VASP. Our own scripts take slopes where runs give only forces or Berry phases, impose symmetry and sum rules, find the modes, and apply Gonze and Lee's formulas."}, "notes": ["Our DFT code calculated the vibrations at Γ and the Born charges in r²SCAN+D3, from the forces and the Berry phases with atoms moved, for the relaxed crystal, in its magnetic order. Perturbation theory here doesn't take that functional with spin, so the electronic permittivity is HSE06's, on the same structure. In our tests HSE06's electronic permittivity was 5% below the measured one in MnO, and 7 to 25% below PBEsol+U's in four oxides."], "values": {"electronic_permittivity": "4.61 (in HSE06, on the structure from r²SCAN+D3)", "static_permittivity": 17.0, "refractive_index": "2.146 (in HSE06, on the structure from r²SCAN+D3)", "birefringence": "0 (in HSE06, on the structure from r²SCAN+D3)", "lowest_optical_vibration_at_Γ_in_cm⁻¹": "97 (in r²SCAN+D3)", "highest_vibration_at_Γ_without_the_longitudinal_shift_in_cm⁻¹": "718 (in r²SCAN+D3)", "highest_vibration_at_Γ_with_the_longitudinal_shift_in_cm⁻¹": 725}, "structure": {"cell": {"a": 12.323}, "sites": [["Y", "24c", 0.125, 0, 0.25], ["Fe", "16a", 0, 0, 0], ["Fe", "24d", 0.375, 0, 0.25], ["O", "96h", 0.0273, 0.0569, 0.6504]], "relaxed_in": "r²SCAN+D3", "starting_structure": "a measured one from the Crystallography Open Database"}, "notes_on_the_results": {"notes": ["Electronic permittivity ε∞, with the ions held: 4.61. Well below the gap and above the vibrations, the mean gives a refractive index of 2.146.", "Born charges in e, as means over directions: Y +3.91, Fe1 +4.40, Fe2 +2.77 (principal values +2.40, +2.40 and +3.50), O −2.40 (principal values −3.24, −2.06 and −1.90).", "Static permittivity, with the ions free and the cell held: 17.0. Of the 12.4 that the ions add to the mean, 3.14 comes from the vibration at 300 cm⁻¹ (kinetic energy 59% O, 24% Fe and 16% Y), 2.09 from that at 317 cm⁻¹ (79% O and 20% Fe) and 1.17 from that at 140 cm⁻¹ (79% Y and 15% Fe). The lowest vibration that adds 0.1 or more is at 97 cm⁻¹ (63% Y, 24% Fe and 13% O), and adds 0.11. The polar vibrations' mean frequency, weighted by what each adds and taken over inverse squares, is 230 cm⁻¹.", "Optical vibrations at Γ, without the longitudinal shift, run from 97 to 718 cm⁻¹, and number 237. The lowest one's kinetic energy is 63% Y, 24% Fe and 13% O, and the highest one's 86% O and 14% Fe. With the field that a long polar wave brings, the highest frequency in any direction is 725 cm⁻¹, and that vibration's kinetic energy is 78% O and 20% Fe.", "For comparison, the crystal was relaxed again and calculated wholly in PBEsol, with a U of 3.5 eV on Fe, without dispersion forces. Its volume there is 0.3% larger. That gives a mean electronic permittivity of 5.88 and a static one of 18.2, with the lowest vibration at 95 cm⁻¹."]}, "run_times": {"this_calculation": ["Our DFT code, r²SCAN+D3 finite-difference Γ-point phonons with their ground state (80 atoms, 3×3×3 k-mesh, spin-polarised): 55 min on 16 vCPUs (Intel Xeon).", "Our DFT code, r²SCAN+D3 single point with Berry-phase polarisation, 12 runs (80 atoms, 3×3×3 k-mesh, spin-polarised): 7.3 to 50 min each on 16 vCPUs, summing to 5.9 h.", "Our DFT code, HSE06 single point (80 atoms, 2×2×2 k-mesh, spin-polarised): 27 min on 16 vCPUs (AMD EPYC).", "Our DFT code, HSE06 DFPT permittivity and Born charges with their ground state (80 atoms, 2×2×2 k-mesh, spin-polarised): 74 min on 32 vCPUs (AMD EPYC).", "Our DFT code, PBEsol+U single point, 2 runs (80 atoms, spin-polarised): 35 s (3×3×3 k-mesh) and 55 s (4×4×4 k-mesh) on 16 vCPUs (AMD EPYC).", "Our DFT code, PBEsol+U relaxation (80 atoms, 3×3×3 k-mesh, spin-polarised, 4 steps): 3.3 min on 16 vCPUs (Intel Xeon).", "Our DFT code, PBEsol+U single point with band energies, 3 runs (80 atoms, 4×4×4 k-mesh, spin-polarised): from 64 s (bands at 2 k-points) to 87 s (bands at 8 k-points) on 16 vCPUs (AMD EPYC), summing to 3.9 min.", "Our DFT code, PBEsol+U DFPT Γ-point phonons, permittivity and Born charges with their ground state (80 atoms, 3×3×3 k-mesh, 4×4×4 k-mesh for the field's response in a reduced basis, spin-polarised): 80 min on 32 vCPUs (Intel Xeon).", "Together these used 200 vCPU-hours."]}}